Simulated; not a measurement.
{"formula": "K2HgGeCl6", "space_group": "R3", "property": "refractive index and optical absorption", "method": {"name": "r²SCAN+rVV10 by independent particles, moved to HSE06's gap, without excitons, local fields, phonons or spin–orbit coupling", "program": "dft", "known_error": "In our tests on 54 crystals with direct gaps over 1.2 eV, it missed the refractive index measured below the gap by 3% on average, while Abbe numbers were about a quarter too high, and absorption near the edge was often only half the measured."}, "notes": ["The onsets share the error of HSE06's gap. In our tests on 31 oxides and halides of Zn, Cd, Ga, In, Ge, Sn or Sb, HSE06's gap was nearly always narrower than the measured one, by 0.55 eV on average.", "Coordinates of k are in the reciprocal axes of the conventional cell.", "The remaining notes are on the crystal's structure and ground state.", "The gap of a halide in r²SCAN+rVV10 is typically 25 to 35% too narrow, by our tests."], "values": {"refractive_index_at_long_wavelengths": 2.09, "electronic_permittivity": 4.35, "refractive_index_at_589_nm": 2.38, "refractive_index_at_589_nm_by_polarisation": {"across c": 2.39, "along c": 2.35}, "birefringence_at_long_wavelengths": 0.031, "birefringence_at_589_nm": 0.043, "abbe_number": null, "onset_of_direct_absorption_at_1_per_μm_eV": 2.61, "onset_above_band_gap_eV": 0.8, "onset_of_direct_absorption_at_10_per_μm_eV": 2.61, "direct_absorption_at_589_nm_per_μm": 0, "efficiency_of_an_ideal_solar_cell_0.5_μm_thick_by_direct_absorption_percent": 6.7}, "structure": {"cell": {"a": 7.357, "c": 17.436}, "sites": [["K", "3a", 0, 0, 0], ["K", "3a", 0, 0, 0.5003], ["Hg", "3a", 0, 0, 0.2404], ["Ge", "3a", 0, 0, 0.7401], ["Cl", "9b", 0.0008, 0.5775, 0.4866], ["Cl", "9b", 0.092, 0.3403, 0.3206]], "relaxed_in": "r²SCAN+rVV10", "starting_structure": "a calculated one from the Alexandria database"}, "ground_state": {"method": "r²SCAN+rVV10", "program": "dft", "energy_above_hull_meV_per_atom": 66, "magnetic_order": "none"}, "notes_on_the_results": {"notes": ["Every transition is moved up by 0.62 eV, which makes the least direct gap 2.61 eV, as in HSE06. The band gap in HSE06 is 1.81 eV, and without phonons nothing is absorbed between the two.", "The transition across r²SCAN+rVV10's least direct gap, at a point near k = (0.36, 0.16, 0.99), is allowed: its Kane energy 2|p|²/m is 1.87 eV, as a mean over polarisations (2.5 across c and 0.56 along c).", "Up to 10 eV, the mean ε₂, smoothed by 0.1 eV, has peaks of 7.8 at 2.7 eV, 4.3 at 5.1 eV and 3.4 at 6.5 eV.", "The mean index rises by 1.0039 from 656 to 486 nm, for an Abbe number of 1.4, which doesn't count, since the crystal absorbs at or near those wavelengths.", "Sunlight (AM1.5G) offers 19.4 mA/cm² above the band gap of 1.81 eV, of which a film 500 nm thick on a mirror, with no reflection at its front, absorbs 4.9 by direct transitions. With only the radiative loss of a perfect absorber with that gap, a film's efficiency would be 6.7%. With so indirect a gap a real film also absorbs with a phonon's help, as silicon does, and could be far more efficient."]}, "run_times": {"this_property": ["HSE06 single point with band energies (10 atoms, 4×4×4 k-mesh, bands at 1 k-point): 26 s on 16 vCPUs (Intel Xeon).", "r²SCAN+rVV10 single point with independent-particle optics (10 atoms, 4×4×4 k-mesh, 97 bands, k·p interpolation between the k-points): 52 s on 4 vCPUs (Intel Xeon).", "r²SCAN+rVV10 single point with independent-particle optics (10 atoms, 4×4×4 k-mesh, 1 k-point for the optics, 19 empty bands): 34 s on 4 vCPUs (Intel Xeon).", "Together these used 13 vCPU-minutes."]}}